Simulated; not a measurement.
{"formula": "Ca8Pd3Au2", "space_group": "Cmmm", "property": "optical response and colour of a metal", "method": {"name": "r²SCAN", "program": "dft", "known_error": "In our tests on 21 metals, its reflectance near 633 nm missed the measured one by 4 percentage points in the median, but by 19 to 28 in copper, TiN and AuAl₂, and in an earlier test by 38 in VN."}, "notes": ["The spectrum is that of independent particles, without local fields or spin–orbit coupling. The free electrons' damping isn't calculated, but taken as 0.1 eV. The transitions between bands are smeared by 0.1 eV, and their lifetimes, which would smooth peaks and dips, are left out.", "A reflectance is a flat surface's at normal incidence, and the colour is that of its mirror reflection in daylight. They and ε are means over polarisations. The film is free-standing and has that mean ε, and the sunlight is AM1.5G. The sphere is far smaller than the wavelength, and a value for a range is a mean over photon energy.", "The lowest plasmon is taken as the first energy at which ε₁ rises through zero with an ε₂ under 2, or under 5 if that zero is sharp. The strongest peak of energy loss can lie far higher."], "structure": {"cell": {"a": 10.007, "b": 14.228, "c": 5.018}, "sites": [["Ca", "4i", 0, 0.1218, 0], ["Ca", "4i", 0, 0.3785, 0], ["Ca", "8q", 0.2487, 0.3787, 0.5], ["Pd", "2c", 0.5, 0, 0.5], ["Pd", "4g", 0.2529, 0, 0], ["Au", "4j", 0, 0.2501, 0.5]], "relaxed_in": "r²SCAN", "starting_structure": "a calculated one from the Alexandria database"}, "values": {"unscreened_plasma_energy_of_free_electrons_eV": 3.09, "least_unscreened_plasma_energy_over_polarisations_eV": 2.93, "polarisation_of_plasmon_and_onset": "along b", "lowest_plasmon_eV": 4.26, "interband_onset_eV": null, "width_of_clear_window_above_plasmon_eV": 0.0, "reflectance_percent": {"450 nm": 62, "550 nm": 68, "633 nm": 70, "650 nm": 70}, "permittivity_at_633_nm": {"ε1": -11, "ε2": 10}, "interband_ε2": {"0.5 eV": 50, "0.75 eV": 45, "1 eV": 36, "1.25 eV": 30, "1.5 eV": 23, "2 eV": 9.7, "3 eV": 2.8, "5 eV": 3.7}, "plasmonic_quality_−ε1/ε2_at_633_nm": 1.0, "colour_CIELAB": {"L*": 86, "a*": -1, "b*": 6, "C*": 6}, "sunlight_absorbed_by_an_opaque_piece_percent": 35, "daylight_through_a_10_nm_film_percent": 44, "width_of_hyperbolic_range_eV": 0.0, "absorption_of_a_small_sphere_in_water_um2_per_um3": {"400 to 700 nm": 48, "700 to 1350 nm": 5.2}, "mean_interband_ε2_from_800_to_2500_nm": 36}, "ground_state": {"method": "r²SCAN", "program": "dft", "energy_above_hull_meV_per_atom": 51, "magnetic_order": "none"}, "notes_on_the_results": {"notes": ["The free electrons' plasma energy is 3.09 eV (2.9 along a, 3.4 along b and 3.0 along c). The plasmon is given for light polarised along b, where the crystal conducts best. With the transitions between bands, the lowest plasmon lies at 4.26 eV, where that polarisation's ε₁ rises through zero and ε₂, with the free electrons' part, is 2.3. With such a loss a zero counts only if its width is under a fifth of its energy, and this one's width is 0.66 eV. By axis, the lowest plasmons are: none under 8 eV (a zero at 3.75 eV is too damped) along a, 4.26 eV along b and none under 8 eV (a zero at 0.46 eV is too damped) along c.", "Up to 8 eV, the mean ε₂ of the transitions between bands has a local peak of 5.4 at 5.8 eV. For light polarised along b, the ε₂ of the transitions between bands is already over 1 at 0.3 eV, the lowest energy that is looked at, so no onset is given. It is over 1 at the plasmon, so no clear window, in which it would stay under 1, opens there.", "At 633 nm, depending on the polarisation, it reflects 69% along a, 71% along b and 68% along c, a contrast of 3 points.", "Between 0.5 and 5 eV, a small sphere of it in water absorbs with its most prominent peak at 2.92 eV, where its cross-section for each volume is 103 μm² per μm³ and ε is −3.1 + 2.6i for the polarisation that absorbs most. The sphere's plasmon needs ε₁ near −3.5 and a small ε₂.", "From 3.99 eV to 4.25 eV, ε₁ is negative for one polarisation and positive for another, and that is the widest of several such stretches. But to count as hyperbolic it has to be larger in size than ε₂ in both, and no such range is 0.05 eV wide. Within that stretch it comes nearest at 4.13 eV, where ε is 0.63 + 2.2i along a, −0.80 + 3.0i along b and 0.52 + 2.3i along c."]}, "run_times": {"this_property": ["r²SCAN single point with independent-particle optics (13 atoms, 180 k-points, 90-point k-mesh for the optics, 242 bands, k·p interpolation between the k-points): 3.5 min on 4 vCPUs (AMD EPYC)."]}}